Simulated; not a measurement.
{"material": "A free film of polar orthorhombic (Pca2₁) HfO2 with (001) faces, 12 layers of cations thick, at its crystal's own lattice, with 1 × (OH⁻ added on the polarisation's positive face and H⁺ added on its negative one) in the cell", "series": ["A free film of polar orthorhombic (Pca2₁) HfO2 with (001) faces, at its crystal's own lattice, with 1 × (OH⁻ added on the polarisation's positive face and H⁺ added on its negative one) in the cell. What changes is the thickness.", "A free film of polar orthorhombic (Pca2₁) HfO2 with (001) faces, 12 layers of cations thick, at its crystal's own lattice. What changes is what cancels the polarisation's bound charge.", "A free film of a compound in the phase polar orthorhombic (Pca2₁) with (001) faces, 12 layers of cations thick, at its crystal's own lattice, with 1 × (OH⁻ added on the polarisation's positive face and H⁺ added on its negative one) in the cell. What changes is the compound."], "method": "Plane-wave PAW DFT in VASP 6.6.1, with static nuclei and a 600 eV cutoff, on a neutral periodic film of Hf24O49H2 with 14 Å of vacuum and a dipole correction. It was cut from the crystal's r²SCAN+rVV10 structure (indexed on a cell of 5.225, 5.015 and 5.038 Å at 90.0°, 90.0° and 90.0°), with a face of 5.015 × 5.225 Å at 90.0°. Energies are on a 2×2 k-mesh that is shifted off Γ. Levels are on a 2×2 one with Γ, which can miss a band's edge, and so are HSE06's energies, as differences from r²SCAN+rVV10's. One-shot HSE06 is HSE06's energy and levels on r²SCAN+rVV10's orbitals, without self-consistency. There is no vibrational energy, substrate or electrode. The learned potential PET-MAD, with an electrostatic term of ours, relaxed 792 arrangements of a face on 1 cut of the crystal, with the inside held, and then 40 whole films. With its steps, r²SCAN+rVV10 relaxed 3 structures, and this is the lowest that keeps the phase. The others ended +0.01 and +0.16 eV from it. No larger cell was searched, and no other phase unless the film fell into it. Every atom was free, with no symmetry. The other functionals' values are single points on that structure and on its crystal's. By our own marks, a film keeps its phase if at most a twentieth of its middle layers' bonds break, as few are new, and as vectors they lie within 0.35 Å of the crystal's on average. A bond that moves by over 1.2 Å counts as broken.", "known_errors": ["We have no measured energy for this sort of ending.", "The crystals' ionisation energies in HSE06, one-shot or self-consistent, against 9 from photoemission on oxides and GaN: 7% off on average (our mark is 10%), and 3 are too large in size; the changes between them are 71% off (mark 50%), and 24 of 27 go the right way. This missed our marks.", "A search with twice the effort, from another seed, found a lower form, by over 0.02 J/m², in 3 of 34 films with an ending or moved ions that keep their phase. The largest gain was 0.09 J/m², or 8% of their mean surface energy.", "The records give the forms so found, but a film with no such start may have missed as much.", "With hydrogen on the faces, the levels depend on which of several nearly tied arrangements is lowest. In 33 of our first 94 watered films with several forms, those within 0.1 eV of each other differed by over 0.5 eV in the vacuum's step, and by up to 1.9 eV, or 30% of an ionisation energy.", "In PBEsol, Quantum ESPRESSO's energies for each area differ from VASP's by 1.1% on average, in 82 of our bare films.", "On average over the 348 of our bare HfO2 films that had both, one-shot HSE06 differs from self-consistent HSE06 by 0.3% in the energy for each area, +0.05 eV (+0.6%) in the ionisation energy and +0.13 eV (+2.5%) in the gap.", "Another code, our DFT code, with its own PAW files, puts the polar, antipolar and tetragonal crystals' r²SCAN+rVV10 energies over the monoclinic's within 2.1 meV per cation of VASP's, and within 3.5%."], "doubts": ["Some of these results are doubtful; see the notes after them."], "thickness_at_the_crystal's_density_nm": 3.02, "r²SCAN+rVV10_phase": "Of the 70 bonds that its middle has as cut, it has broken 0, and it has made 0 new. As vectors they lie 0.03 Å from the crystal's. The coordination there is 6.8. So it keeps its phase.", "energies": {"about": "The film's energy over that of its crystal and the gases, for the area of its two faces, so it's their mean. The cell takes up 1 H2O, as free molecules at 0 K.", "surface_energy_J_per_m2": {"r²SCAN+rVV10": 1.575, "r²SCAN": 1.378, "PBEsol": 1.272, "LDA": 1.368, "one-shot HSE06": 1.299, "spread_as_percent_of_the_main_value": 19}, "the_compound's_usual_phase": "monoclinic (P2₁/c)", "the_film's_energy_over_that_phase's_crystal_and_the_gases_meV_per_cation": {"r²SCAN+rVV10": 259.4, "r²SCAN": 249.5, "PBEsol": 233.4, "LDA": 235.0, "one-shot HSE06": 248.8}, "its_own_crystal's_part_of_that_meV_per_cation": {"r²SCAN+rVV10": 44.8, "r²SCAN": 61.7, "PBEsol": 60.0, "LDA": 48.6, "one-shot HSE06": 71.9}, "energy_of_the_change_from_the_bare_film_eV": {"for": "each pair of charges", "r²SCAN+rVV10": -1.846, "r²SCAN": -1.174, "PBEsol": -1.289, "LDA": -2.255, "one-shot HSE06": -0.613, "methods_agree_on_the_sign": "yes"}}, "r²SCAN+rVV10_stress": {"about": "The film's stress beyond its crystal's, as the mean of its two faces. It's positive where a face would shrink, and x is along the cell's first axis.", "surface_stress_N_per_m": {"xx": 2.15, "yy": -0.37, "xy": 2.67}}, "r²SCAN+rVV10_polarisation": {"the_crystal's_bound_charge_by_formal_charges": "0.91 e on each face of the cell (56 μC/cm²), positive on the bottom", "opposite_charge_of_the_moved_ions_e": 1, "cations'_mean_shift_against_the_anions_along_x_y_and_the_normal_A": {"in_the_crystal": [0.0, 0.0, -0.287], "in_the_film's_middle": [0.001, 0.0, -0.312]}, "about_that_shift": "The film's is the crystal's, plus the mean change in each middle cation's offset from the centre of the 8 anions that are its nearest in the unstrained crystal.", "that_shift_in_the_middle_along_the_crystal's_as_percent_of_it": 109}, "levels_eV": {"the_top's_vacuum_over_the_bottom's": {"r²SCAN+rVV10": -0.62, "r²SCAN": -0.63, "PBEsol": -0.57, "LDA": -0.54}, "about_the_edges": "Against the vacuum beside each face. The film's own edges are its last filled and first empty levels, wherever in the film they lie. The crystal's edges are those of the bulk, placed by the mean potential at the middle layers' cations, so they leave out surface states and confinement.", "the_film's_own_edges": {"r²SCAN+rVV10": {"top": {"ionisation_energy": 6.38, "electron_affinity": 2.42}, "bottom": {"ionisation_energy": 7.03, "electron_affinity": 3.07}, "gap": 3.96}, "one-shot HSE06": {"top": {"ionisation_energy": 7.14, "electron_affinity": 2.05}, "bottom": {"ionisation_energy": 7.79, "electron_affinity": 2.69}, "gap": 5.09}}, "the_crystal's_edges": {"r²SCAN+rVV10": {"top": {"ionisation_energy": 6.5, "electron_affinity": 1.49}, "bottom": {"ionisation_energy": 7.15, "electron_affinity": 2.14}, "gap": 5.01}, "one-shot HSE06": {"top": {"ionisation_energy": 7.26, "electron_affinity": 0.98}, "bottom": {"ionisation_energy": 7.9, "electron_affinity": 1.63}, "gap": 6.27}}}, "r²SCAN+rVV10_structure": {"about": "Coordinations are Hoppe's effective ones, with their weighted bond lengths. An anion's charge is Bader's, with its hydrogens'. A face's anions are those down to 1.2 Å under its outer layer of cations.", "space_group_within_0.05_A": "P1", "its_cut_leaves_two_like_faces": false, "the_crystal": {"coordination": 6.8, "bond_A": 2.131, "bader_charge_e": 2.66, "anions": ["4 O on 3 cations at 2.10 Å, -1.32 e", "4 O on 4 cations at 2.17 Å, -1.34 e"]}, "layers_of_cations_from_the_top": {"coordination": [5.8, 6.7, 6.8, 6.8, 6.8, 6.8, 6.8, 6.8, 6.8, 6.8, 6.8, 5.5], "bond_A": [2.095, 2.131, 2.131, 2.131, 2.131, 2.131, 2.13, 2.131, 2.131, 2.131, 2.133, 2.077], "bader_charge_e": [2.62, 2.66, 2.66, 2.66, 2.66, 2.66, 2.66, 2.66, 2.66, 2.66, 2.66, 2.62]}, "spacings_between_them_A": [2.487, 2.529, 2.512, 2.514, 2.513, 2.512, 2.511, 2.511, 2.505, 2.503, 2.419], "their_changes_from_the_crystal's_percent": [-1.3, 0.4, -0.3, -0.2, -0.3, -0.3, -0.3, -0.3, -0.5, -0.6, -4.0], "each_face's_anions_and_any_foreign_ones_inside": {"top": ["1 O on 2 cations at 2.00 Å, -1.25 e", "2 O on 3 cations at 2.16 Å, -1.35 e", "1 OH on 2 cations at 2.16 Å, -0.67 e"], "bottom": ["2 O on 2 cations at 1.99 Å, -1.28 e", "1 O on 4 cations at 2.20 Å, -1.36 e", "1 OH on 2 cations at 2.23 Å, -0.70 e"]}, "cell_A": [[5.015, 0.0, 0.0], [0.0, 5.225, 0.0], [0.0, 0.0, 44.8]], "fractional_positions": {"H": "0.5634 0.4002 0.8442; 0.2824 0.3960 0.1558", "O": "0.4800 0.2832 0.8303; 0.5126 0.7741 0.8272; 0.9265 0.3689 0.7887; 0.0592 0.8662 0.7877; 0.4515 0.2361 0.7736; 0.5360 0.7405 0.7715; 0.0749 0.6284 0.7307; 0.9209 0.1279 0.7305; 0.4567 0.2628 0.7177; 0.5402 0.7627 0.7169; 0.0745 0.8698 0.6746; 0.9240 0.3701 0.6745; 0.4565 0.2361 0.6612; 0.5413 0.7362 0.6609; 0.9235 0.1280 0.6184; 0.0749 0.6283 0.6184; 0.4568 0.2621 0.6051; 0.5415 0.7621 0.6049; 0.9235 0.3701 0.5623; 0.0748 0.8698 0.5623; 0.4568 0.2360 0.5489; 0.5416 0.7361 0.5489; 0.9235 0.1281 0.5062; 0.0750 0.6280 0.5062; 0.4567 0.2619 0.4928; 0.5416 0.7619 0.4928; 0.9230 0.3703 0.4502; 0.0749 0.8699 0.4502; 0.4565 0.2361 0.4368; 0.5415 0.7363 0.4367; 0.9225 0.1274 0.3943; 0.0755 0.6274 0.3941; 0.4564 0.2620 0.3807; 0.5419 0.7615 0.3805; 0.0778 0.8726 0.3385; 0.9220 0.3714 0.3384; 0.4565 0.2367 0.3248; 0.5436 0.7375 0.3242; 0.0835 0.6219 0.2837; 0.9183 0.1227 0.2826; 0.4550 0.2591 0.2692; 0.5447 0.7593 0.2672; 0.9009 0.3925 0.2298; 0.0837 0.8797 0.2297; 0.4357 0.2428 0.2143; 0.5297 0.7408 0.2085; 0.8750 0.1018 0.1819; 0.0662 0.6329 0.1720; 0.4255 0.2685 0.1582", "Hf": "0.7009 0.0190 0.8013; 0.2909 0.5426 0.8004; 0.7408 0.4619 0.7459; 0.2618 0.9677 0.7447; 0.2700 0.5321 0.6889; 0.7290 0.0315 0.6888; 0.7319 0.4659 0.6328; 0.2672 0.9659 0.6328; 0.2678 0.5321 0.5767; 0.7310 0.0321 0.5767; 0.7310 0.4660 0.5206; 0.2674 0.9659 0.5206; 0.2675 0.5320 0.4645; 0.7310 0.0321 0.4645; 0.7311 0.4659 0.4085; 0.2674 0.9657 0.4084; 0.7313 0.0323 0.3525; 0.2682 0.5327 0.3523; 0.7328 0.4635 0.2965; 0.2666 0.9660 0.2965; 0.2662 0.5329 0.2413; 0.7245 0.0359 0.2399; 0.2336 0.9718 0.1868; 0.7388 0.4488 0.1865"}}, "notes_on_the_results": {"doubts": ["The bare film leaves this phase, so the energy of the change from it includes that, and is only rough. "]}, "run_times": ["a crystal's r²SCAN+rVV10 relaxation in VASP, with steps from PET-MAD (12 atoms): 430 s on 8 vCPUs (AMD EPYC).", "a search of the faces with the learned potential PET-MAD, 5 runs (72 to 75 atoms): 182 to 867 s each on 16 vCPUs (AMD EPYC, Intel Xeon).", "a film's r²SCAN+rVV10 relaxation in VASP, with steps from PET-MAD, 10 runs (72 to 75 atoms): 870 to 8,194 s each on 32 vCPUs (AMD EPYC, Intel Xeon).", "relaxations with the learned potential PET-MAD, 2 runs (72 to 75 atoms): 28 to 138 s each on 8 vCPUs (AMD EPYC, Intel Xeon).", "a film's single points in VASP, in r²SCAN+rVV10, r²SCAN, PBEsol and the LDA, with Bader's charges by critic2, 2 runs (72 to 75 atoms): 1,334 to 2,298 s each on 32 vCPUs (Intel Xeon).", "a film's one-shot HSE06 single point in VASP, after one in r²SCAN+rVV10, 2 runs (72 to 75 atoms): 1,408 to 1,698 s each on 16 vCPUs (AMD EPYC, Intel Xeon).", "a crystal's single points in VASP, in r²SCAN+rVV10, r²SCAN, PBEsol and the LDA, with Bader's charges by critic2, 2 runs (12 atoms): 144 to 257 s each on 8 vCPUs (AMD EPYC).", "a crystal's one-shot HSE06 single point in VASP, after one in r²SCAN+rVV10, 3 runs (12 atoms): 109 to 135 s each on 8 vCPUs (AMD EPYC).", "a crystal's r²SCAN+rVV10 relaxation in VASP, with steps from PET-MAD (12 atoms): 473 s on 16 vCPUs (AMD EPYC).", "a crystal's single points in VASP, in r²SCAN+rVV10, r²SCAN, PBEsol and the LDA, with Bader's charges by critic2 (12 atoms): 176 s on 16 vCPUs (AMD EPYC).", "a film's relaxation in VASP, with steps from PET-MAD, with no result, 6 runs: 2,450 to 8,593 s each on 32 vCPUs (AMD EPYC, Intel Xeon).", "a molecule's r²SCAN+rVV10 relaxation in VASP, and its single points in the other functionals (3 atoms): 457 s on 16 vCPUs (AMD EPYC)."]}